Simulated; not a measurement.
{"formula": "Rb3Mg2Br2Cl5", "space_group": "I4/mmm", "property": "effective masses", "method": {"name": "r²SCAN+rVV10 without spin–orbit coupling or phonons, as the bare bands' conductivity masses, averaged over each edge's carriers at 300 K", "program": "The DFT code and BoltzTraP2 26.3.1", "known_error": "We have no test on bands as narrow as its holes', whose masses depend strongly on the functional, and whose real carriers often hop as small polarons, while in our tests the electrons' masses of 12 semiconductors were 8% off HSE06's."}, "notes": ["A carrier's mass is the harmonic mean over directions.", "The distance to the next band is the least at one k-point, among the states within 0.1 eV of the edge.", "Coordinates of k are in the reciprocal axes of the conventional cell.", "The remaining notes are on the crystal's structure and ground state.", "The gap of a halide in r²SCAN+rVV10 is typically 25 to 35% too narrow, by our tests."], "structure": {"cell": {"a": 4.983, "c": 26.717}, "sites": [["Rb", "2a", 0, 0, 0], ["Rb", "4e", 0, 0, 0.1789], ["Mg", "4e", 0, 0, 0.406], ["Br", "4e", 0, 0, 0.3065], ["Cl", "2b", 0, 0, 0.5], ["Cl", "8g", 0, 0.5, 0.0917]], "relaxed_in": "r²SCAN+rVV10", "starting_structure": "a calculated one from the Alexandria database"}, "values": {"electron_mass_mₑ": 0.42, "electron_masses_by_direction_mₑ": {"in the ab plane": 0.39, "along c": 0.51}, "electron_density_of_states_mass_mₑ": 0.41, "effective_density_of_conduction_states_at_300_K_per_cm3": 6.7e+18, "conduction_bottom_at": "Γ", "distance_to_the_next_conduction_band_eV": 0.66, "hole_mass_mₑ": 3.2, "hole_masses_by_direction_mₑ": {"in the ab plane": 4.3, "along c": 2.1}, "hole_density_of_states_mass_mₑ": 4.5, "effective_density_of_valence_states_at_300_K_per_cm3": 2.4e+20, "valence_top_at": "zone-boundary point k = (0.5, 0.5, 0)", "distance_to_the_next_valence_band_eV": 0.0}, "ground_state": {"method": "r²SCAN+rVV10", "program": "dft", "energy_above_hull_meV_per_atom": 0, "magnetic_order": "none"}, "run_times": {"this_property": ["r²SCAN+rVV10 single point with band energies, 2 runs (12 atoms, 25 k-points): 8 s (bands at 1 k-point) and 17 s (bands at 22 k-points) on 4 vCPUs (Intel Xeon).", "r²SCAN+rVV10 single point with band energies, 5 runs (12 atoms, 25 k-points): from 6 s (bands at 156 k-points) to 25 s (bands at 320 k-points) on 16 vCPUs, summing to 62 s.", "BoltzTraP2, band interpolation and Boltzmann transport (12 atoms, 7 bands, 345 irreducible k-points): 8 s on 4 vCPUs (Intel Xeon).", "Together these used 19 vCPU-minutes."]}}